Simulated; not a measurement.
{"formula": "ZnPdF6", "space_group": "R-3", "property": "relaxed structure and formation energy", "method": {"name": "r²SCAN", "program": "dft", "known_error": "On oxides and halides in our tests, it missed measured formation enthalpies by 0.07 eV per atom and volumes by 1% on average. Its competing phases and elements may have used any of our builds. Put on one zero, their energies agreed within 0.13 meV per atom in nine of ten, but about one magnetic run in fifty ended in another state."}, "notes": ["A learned potential took the relaxation's first steps, and DFT finished it. No distortion of lower symmetry was looked for, except any that an order of spins or orbitals brings, so the crystal may be unstable against one.", "The hull is built from a list of measured and predicted phases of these elements, in the same method. Most of those were relaxed by a learned potential and then loosely by DFT, which in a few left the potential's cell as it was.", "In our tests the cohesive energies of 22 transition metals missed by 0.4 eV per atom on average, and a compound carries its elements' errors in proportion.", "The formation energy is relative to hcp Zn, fcc Pd (ferromagnetic in r²SCAN, unlike the real metal; the moments lower that metal by about 10 meV per Pd atom) and F₂ molecules.", "Our list of phases has no other structure of this formula, so none was compared.", "In our tests on compounds of Rh, Ir, Pd, Pt or Au with oxygen or a halogen, the gap in r²SCAN was typically 30 to 50% narrower than HSE06's, which may itself be too wide."], "structure": {"cell": {"a": 4.954, "c": 13.646}, "sites": [["Zn", "3a", 0, 0, 0], ["Pd", "3b", 0, 0, 0.5], ["F", "18f", 0.0102, 0.3594, 0.2485]], "relaxed_in": "r²SCAN", "before_relaxation": {"source": "a measured one from the Crystallography Open Database", "space_group": "R-3", "cell": {"a": 4.95, "c": 13.69}, "sites": [["Zn", "3a", 0, 0, 0], ["Pd", "3b", 0, 0, 0.5], ["F", "18f", 0.0143, 0.3657, 0.2417]]}}, "values": {"formation_energy_eV_per_atom": -1.902, "energy_above_hull_meV_per_atom": 0, "cohesive_energy_eV_per_atom": 3.26, "band_gap_eV": 2.16, "gap_is_direct": true, "least_direct_gap_eV": 2.16, "density_g_per_cm3": 4.91, "volume_Å3_per_atom": 12.08, "magnetic_order": "none", "dimensions_of_bonding": 3, "is_polar": false, "nearest_neighbours_Å": {"Pd–F": 1.92, "Zn–F": 2.01}, "neighbours": {"Zn": "6 F at 2.01 Å [ZnF₆ octahedron]", "Pd": "6 F at 1.92 Å [PdF₆ octahedron]", "F": "1 Pd at 1.92 Å and 1 Zn at 2.01 Å (Pd–F–Zn 137°)"}, "shortest_distances_of_other_pairs_Å": {"Zn–Pd": 3.65}, "lowest_mixture_of_other_formulas": [{"formula": "PdF4", "space_group": "I4_1md", "share_of_atoms": 0.625, "formation_energy_eV_per_atom": -1.362, "structure_is_from": "the Materials Project"}, {"formula": "ZnF2", "space_group": "P4_2/mnm", "share_of_atoms": 0.375, "formation_energy_eV_per_atom": -2.591, "structure_is_from": "the Materials Project"}], "energy_above_that_mixture_meV_per_atom": -79}, "measured": ["Measured at an unlisted temperature: a = 4.950 Å and c = 13.690 Å (Henkel and Hoppe, Zeitschrift für anorganische und allgemeine Chemie 359, 160, 1968; COD 1537400). The relaxed volume is 0.2% smaller. In the measured cell, the relaxed fractional coordinates put every atom within 0.10 Å of its measured place. One Pd atom's 6 nearest F in the measured crystal lie at a mean of 1.85 Å, and in the relaxed one the same atoms lie at a mean of 1.92 Å. Either the calculation or the measurement may be at fault, since published coordinates are often much less sure than the cell.", "Measured: density 4.9 g/cm³ (LiSbF6 type, X-ray).", "Measured: volume 12.10 Å³/atom (diffraction)."], "notes_on_the_results": {"notes": ["Through its 6 F, Zn shares corners with 6 Pd. Through its 6 F, Pd shares corners with 6 Zn.", "The relaxed crystal is itself among the listed phases, one from the Materials Project, and the Materials Project or the COD lists a sample in its space group.", "No moments survive from a start with parallel spins.", "The band gap is direct, at the zone-boundary point k = (0, 0.5, 1). Here k is in the reciprocal axes of the conventional cell."]}, "run_times": {"relaxation_and_ground_state": ["r²SCAN single point, 2 runs (8 atoms): 6 s (100 k-points, spin-polarised) and 6 s (432 k-points) on 4 vCPUs (AMD EPYC).", "r²SCAN relaxation (8 atoms, 100 k-points, 6 steps): 7 s on 4 vCPUs (AMD EPYC).", "r²SCAN single point with band energies, 3 runs (8 atoms, 100 k-points): from 5 s (bands at 30 k-points) to 7 s (bands at 138 k-points) on 4 vCPUs (AMD EPYC), summing to 17 s.", "Together these used 2.4 vCPU-minutes."]}}